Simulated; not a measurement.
{"formula": "CaBi2InO6", "space_group": "R3", "property": "effective masses", "method": {"name": "r²SCAN without spin–orbit coupling or phonons, as the bare bands' conductivity masses, averaged over each edge's carriers at 300 K", "program": "The DFT code and BoltzTraP2 26.3.1", "known_error": "We have no test on magnets or on bands as narrow as its holes', whose masses depend strongly on the functional, and whose real carriers often hop as small polarons."}, "notes": ["A carrier's mass is the harmonic mean over directions.", "The distance to the next band is the least at one k-point, among the states within 0.1 eV of the edge.", "A density-of-states mass is that of one band with both spins which would hold as many carriers.", "The moments are held in their order, which a real crystal may have lost at 300 K. Another order, even of nearly the same energy, can halve or double a heavy mass.", "Coordinates of k are in the reciprocal axes of the conventional cell.", "The remaining notes are on the crystal's structure and ground state.", "The gap of an oxide of Zn, Cd, In or tetravalent Sn in r²SCAN is often half the real one.", "r²SCAN can choose the wrong magnetic order, or give one to a crystal that really has none."], "caution": "Some of these results are doubtful; see the notes after them.", "values": {"electron_mass_mₑ": 1.9, "electron_masses_by_direction_mₑ": {"in the ab plane": 2.1, "along c": 1.6}, "electron_density_of_states_mass_mₑ": 2.3, "effective_density_of_conduction_states_at_300_K_per_cm3": 8.6e+19, "conduction_bottom_at": "zone-boundary point k = (0, 0, 1.5)", "distance_to_the_next_conduction_band_of_its_spin_eV": 3.21, "distance_to_the_conduction_bottom_of_the_other_spin_eV": 3.09, "hole_mass_mₑ": 3.7, "hole_masses_by_direction_mₑ": {"in the ab plane": 3.5, "along c": 4.3}, "hole_density_of_states_mass_mₑ": 2.7, "effective_density_of_valence_states_at_300_K_per_cm3": 1.1e+20, "valence_top_at": "Γ", "distance_to_the_next_valence_band_of_its_spin_eV": 0.87, "distance_to_the_valence_top_of_the_other_spin_eV": 0.45}, "structure": {"cell": {"a": 5.817, "c": 15.148}, "sites": [["Ca", "3a", 0, 0, 0], ["Bi", "3a", 0, 0, 0.2146], ["Bi", "3a", 0, 0, 0.7208], ["In", "3a", 0, 0, 0.5069], ["O", "9b", 0.0344, 0.306, 0.1139], ["O", "9b", 0.0551, 0.674, 0.2757]], "relaxed_in": "r²SCAN", "starting_structure": "a calculated one from the Alexandria database"}, "ground_state": {"method": "r²SCAN", "program": "dft", "energy_above_hull_meV_per_atom": 76, "magnetic_order": "ferromagnetic", "kind_of_order_is_decided_in_this_method": false}, "notes_on_the_results": {"notes": ["The gap of these bands, 0.17 eV, is well under HSE06's, 0.71, so their edges may be other states than the real ones, or have other shapes.", "The remaining notes are on the crystal's structure and ground state.", "The magnetic order is undecided, since the lowest states are too close to rank with confidence.", "The gap depends on the order: in r²SCAN and on the same k-points, another state, with opposed spins and no net moment, has a gap that is 0.23 eV wider.", "By the formula's charges, its Bi has a partly filled s shell, so in the real crystal those ions may split into two valences, and have no moments. In our tests the lowest forms of BaBiO₃, SrBiO₃ and BiO₂ had two Bi sites and no moments."]}, "run_times": {"this_property": ["r²SCAN single point with band energies, 5 runs (10 atoms, 400 k-points, spin-polarised): from 16 s (bands at 60 k-points) to 76 s (bands at 320 k-points) on 16 vCPUs (Intel Xeon), summing to 3.6 min.", "BoltzTraP2, band interpolation and Boltzmann transport (10 atoms, 3 bands, 462 irreducible k-points): 5 s on 4 vCPUs (AMD EPYC).", "Together these used 58 vCPU-minutes."]}}